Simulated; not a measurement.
{"property": "adsorption energy", "adsorbate": "GaCl3", "adsorbate_name": "gallium trichloride", "adsorbate_formula": "Cl3Ga", "surface": "bare Cu(111)", "series": ["Adsorption of compounds of Ga on bare Cu(111), changing the ligands", "Adsorption of the compounds MCl3 on bare Cu(111), changing the central atom M", "Adsorption of GaCl3 on the close-packed faces of bare metals, changing the metal", "Adsorption of GaCl3 on the metals, nitrides and oxides that meet in selective deposition, changing the surface"], "definition": "The energy of the slab with one adsorbate, less those of the relaxed clean slab and the free adsorbate, so that a negative one means binding. It has no zero-point, thermal or spin–orbit term.", "method": "Plane-wave PAW DFT, with a dipole correction and Gaussian smearing of 0.2 eV, extrapolated to none. r²SCAN+rVV10 relaxed the slabs at a cutoff of 570 eV with a shifted 2×2 mesh, and their energies are single points with a shifted 4×4 mesh. rev-vdW-DF2 and vdW-DF2 each relaxed the lowest structure and its references again, with no search of its own (so a looser form may be lower in it) and with the slab scaled to its own lattice, at 510 eV (570 for vdW-DF2). The free adsorbate is in a box, at Γ with 0.01 eV of smearing. The DFT code's cutoffs are the middle of a smooth edge, and its single points have its search for lower electronic states. The slab's runs have no spin.", "slab": "The slab was cut from the bulk crystal, with 4 atomic layers. The lowest 2 are held at the bulk's places. Its cell has 64 Cu, and one adsorbate on one side, which is 1.14 per nm².", "search": "The learned potential PET-MAD with D3 and another learned potential proposed poses from 208 starts and 48 further moves. DFT took a few steps in 21 trials, and went on to relax 7. The search was for the whole molecule, and didn't look for its reactions, whose products may lie much lower. Starts were put in contact, so a barrier may lie between the gas and a structure here.", "known_errors": "Against 21 measured energies of atoms, CH₃, CO and NO on late transition metals, most at a higher coverage than ours, r²SCAN+rVV10 failed our check. It missed them by 0.55 eV on average (23% of their mean), always binding too strongly, and changes between like cases by 0.14 eV (38%). The other methods' errors in the energies were 20% in rev-vdW-DF2, 8% in vdW-DF2 and 8% in RPBE. For CO and NO alone r²SCAN+rVV10's error was 51%, and it put CO on another site on 4 of 5 metals where it is measured on top. None of those adsorbates had Cl or Ga. Against the RPA on its own structures, on Cu, Ru, Mo and TiN, r²SCAN+rVV10 bound molecules more strongly by 0.42 eV on average (44%, in 38 cases), and atoms and radicals by 0.45 eV (12%, in 17). rev-vdW-DF2 did so by 21% and 13%. In 70 random cases, two searches that were at least as thorough as this one differed by over 0.05 eV in five (by up to 1.2 eV, or about 50%), and in a sixth only one of them found a minimum with the molecule whole. So a lower structure is missed in a few per cent or more. In 25 cases, 1.3 to 2 times the area moved the energy by 0.02 eV on average (1%), and 0.19 at most. On ten metallic faces two more held layers moved CO's and O's energies by 0.06 eV on average (2%), and by 0.13 at most.", "notes": ["The energies count from a single molecule, but its vapour can be largely dimers or larger clusters, from which it would bind less strongly."], "outcome": "No start stayed whole when DFT relaxed it, even one that began with no bond to the surface, so there is no value for the whole adsorbate. The rest is for the lowest product of those starts or of the same at other sites, which needn't be the lowest that there is.", "energy_of_that_product_eV": {"r²SCAN+rVV10": -2.6, "rev-vdW-DF2": -2.14, "vdW-DF2": -1.4}, "agreement": "The 3 functionals agree on the sign. They span 1.20 eV, or 46% of r²SCAN+rVV10's value.", "in_r²SCAN+rVV10": {"geometry": {"about": "A bond here is a distance within 0.4 Å of the sum of two covalent radii, or 0.3 Å with H.", "binding": "It is split into ClGa (bonded to the surface's Cu) and 2 × Cl (bonded to the surface's Cu). Within the adsorbate 2 Ga–Cl bonds opened.", "bonds_to_the_surface": {"adsorbate Ga (which had bonds to 3 Cl) to surface Cu": {"ang": [2.38, 2.39, 2.43], "bond_index_ICOBI": [0.33, 0.33, 0.32]}, "adsorbate Cl (which had bonds to 1 Ga) to surface Cu": {"ang": [2.34, 2.34, 2.36, 2.37, 2.38, 2.4], "bond_index_ICOBI": [0.17, 0.17, 0.16, 0.16, 0.16, 0.15]}}, "height_of_its_lowest_Cl_over_the_outermost_Cu_ang": 1.87, "its_most_changed_bonds_free_and_adsorbed_ang": {"Ga–Cl": [[2.1, 2.119]]}, "largest_move_in_the_slab_but_for_H_ang": {"Cu": 0.08}, "shortest_distance_to_its_periodic_images_ang": 6.55}, "rVV10's_term_within_the_whole_eV": -0.53, "bader_charges_e": {"net_on_the_adsorbate's_atoms": -0.89, "at_its_closest_bonds_before_and_after": {"adsorbate Ga (which had bonds to 3 Cl)": [1.61, 0.73], "adsorbate Cl (which had bonds to 1 Ga)": [-0.54, -0.54], "surface Cu": [-0.03, -0.09]}}, "dipole_of_the_free_adsorbate_debye": 0.0, "work_function_clean_and_covered_eV": [4.93, 5.39], "d_band_centre_of_the_clean_site_from_the_fermi_level_eV": {"Cu": -2.61}, "structure": {"about": "In Å, from the slab's nearest atom, with z along the outward normal.", "cell_ang": [[10.07, 0.0, 0.0], [-5.035, 8.721, 0.0], [0.0, 0.0, 27.0]], "adsorbate": ["Ga -3.83 -0.74 1.86", "Cl -3.66 -0.75 3.97", "Cl 0.03 1.42 1.86", "Cl 0.06 -2.88 1.85"], "nearest_atoms_of_the_slab": ["Cu 0.00 0.00 0.00", "Cu 1.32 -2.15 0.02", "Cu 1.29 2.22 0.03", "Cu 0.00 -4.39 0.02", "Cu -1.31 -2.16 0.04", "Cu -5.05 0.03 -0.03", "Cu -3.80 -2.19 -0.04", "Cu -1.29 2.22 0.03", "Cu -2.55 0.02 -0.06", "Cu -6.27 -2.17 -0.02", "Cu 2.54 -4.35 -0.05", "Cu 2.56 0.02 -0.05", "Cu -3.78 2.18 -0.03", "Cu 0.00 4.40 -0.05", "Cu -2.54 -4.36 -0.06"]}}, "as_the_other_functionals_relaxed_it": {"rev-vdW-DF2": {"lattice_longer_by_percent": 1.3, "bond_from_its_Ga_to_Cu_ang": 2.43}, "vdW-DF2": {"lattice_longer_by_percent": 5.4, "bond_from_its_Ga_to_Cu_ang": 2.55}}, "orbital_levels_from_the_vacuum_eV": {"about": "An empty level within 1.2 eV of the vacuum is left out.", "r²SCAN+rVV10": {"free_adsorbate": {"highest_filled": -8.37, "lowest_empty": -2.71}}}, "runs_below": "They are those on the slab with its adsorbate, and any that ran out of memory. The references' had like inputs, and are left out with their warnings. The first steps were stopped after six on purpose, which the DFT code can call a failure.", "run_times": ["relaxations with a learned potential, and not DFT (68 atoms): 19 s on one shared H100.", "search for poses with the learned potential PET-MAD-S 1.6.0 and D3 (68 atoms): 855 s on 16 vCPUs (AMD EPYC).", "r²SCAN+rVV10 first steps from several poses in the DFT code, 6 runs (68 atoms): 405 to 856 s each on 8 vCPUs (AMD EPYC).", "r²SCAN+rVV10 relaxation, 7 runs (68 atoms): 100 to 792 s each on 8 vCPUs (AMD EPYC).", "r²SCAN+rVV10 single point, 3 runs (68 atoms): 356 to 891 s each on 16 vCPUs (AMD EPYC).", "rev-vdW-DF2 relaxation (68 atoms): 127 s on 8 vCPUs (AMD EPYC).", "rev-vdW-DF2 single point (68 atoms): 81 s on 16 vCPUs (AMD EPYC).", "vdW-DF2 relaxation (68 atoms): 316 s on 8 vCPUs (Intel Xeon).", "vdW-DF2 single point (68 atoms): 105 s on 16 vCPUs (AMD EPYC)."]}